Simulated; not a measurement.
{"property": "core-level binding energies and their shifts (XPS)", "surface": "bare NiSi(010), in the setting Pnma, whose b is the shortest axis", "species": "Hhfac (hexafluoroacetylacetone (enol)), adsorbed whole. 2 of its O are each bonded to 1 Si of the surface; 2 of its C are each bonded to 1 Ni of the surface; 1 of its C is bonded to 1 Si of the surface.", "structure_from": "r²SCAN+rVV10 in our DFT code relaxed it, after a search with a learned potential. It's the lowest structure found in which the adsorbate stays whole, and its reactions, which may lead lower, weren't searched for. In that functional it lies at -3.09 eV from the clean slab and the free adsorbate.", "series": ["Core levels after adsorption of the β-diketones on bare NiSi(010), in the setting Pnma, whose b is the shortest axis, changing the end groups", "Core levels after adsorption of Hhfac on bare silicides and aluminides, changing the compound"], "slab": "The slab was cut from the bulk crystal, with 5 atomic layers. The lowest 2 are held at the bulk's places. Here its cell has 40 Ni, 40 Si, 2 O, 5 C, 6 F and 2 H in all, on 1.13 nm², which makes 0.89 of the added species per nm². This five-layer slab takes a (1×2) distortion of up to 0.5 Å, which is calculated and not a measured one, and an adsorbate can change it. The clean face is metastable, as a rearranged form of a slab of 80 atoms lies about 0.1 eV lower in r²SCAN+rVV10.", "definition": "A binding energy is the energy that takes one electron out of that atom's core shell, with the other electrons relaxed and the nuclei held, as in the main line of an X-ray photoelectron spectrum (XPS). It counts from the Fermi level. For a shift from a gas, the clean face's work function is added. A shift is this line less the other, so that a positive one is a higher binding energy. Its initial-state part is the change in the depth of the shell's Kohn–Sham level without a hole, and its final-state part is the rest, which is negative where the hole is better screened. Satellites, multiplets and vibrations are left out.", "method": "Plane-wave PAW DFT in VASP 6.6.1, in r²SCAN, RPBE and PBEsol, all on that one structure, with a cutoff of 450 eV, real-space projectors, Gaussian smearing of 0.15 eV, a shifted 3×3 mesh, and the Coulomb kernel cut off across the vacuum. The PAW files are Ni, Si_GW, O, C, F and H. Each energy is the difference of two self-consistent total energies, with and without the hole (ΔSCF). The hole is spherical and has no spin, and the rest of the core is frozen. The runs have no spin. The electron goes to the Fermi level. Our own classical correction, for a charge and its mirror image with the calculated dipole, takes out the repulsion of the hole's periodic images. Charges are Bader's, from critic2, and count the hole's own. They're only a rough guide to a shift, since a hole makes its atom's basin swell, and the border between two atoms of one element moves easily. So a species' gain of Bader electrons overstates what the hole draws from the slab, most of all where its atom is bonded to the surface. A bond here is a distance within about 0.4 Å of the sum of two covalent radii.", "scale": "The calculation gives only differences, so each functional is made to match one measured line of each element, which no shift depends on: O 1s at 539.9 eV in H2O gas (as given by Ozaki et al., 2016); C 1s at 290.84 eV in CH4 gas (as given by Wang and Chong, 2025); F 1s at 694.31 eV in HF gas (as given by Beach, 1985); Ni 2p3/2 at 852.8 eV from the Fermi level in NiAl (as given by Hsu et al., 1988); Si 2p3/2 at 107.1 eV in SiH4 gas (our estimate from the 107.3 eV that Ozaki et al., 2016 give for Si 2p, which we take for the doublet's centre).", "known_errors": "Our lab check was on faces of metals, clean and with atoms or small molecules. r²SCAN missed 19 measured shifts of the substrate's own top atoms by 0.07 eV on average, or 20% of their mean size (RPBE by 0.06 eV and PBEsol by 0.06 eV), and by 0.1 at most, and had the right sign in 15 of the 15 of 0.2 eV or more. It missed 34 binding energies by 0.20 eV on average, or 0.05% (RPBE by 0.26 eV and PBEsol by 0.27 eV), and by 0.7 at most. In a change of those from one species or surface to another it missed by 0.29 eV, or 23% of the changes' mean size. That met our own marks. It had no case like this one, with such a species on this sort of substrate, so these values' errors may be larger. The scale of Ni is set in a metallic crystal, and carries over to other materials less well. On such scales r²SCAN's binding energies of gases were off from measurements by -0.1 to +0.1 eV for Sn, -1.2 to -0.3 eV for Ti, -1.1 to -0.3 eV for Cr, +0.3 to +0.4 eV for Fe and +0.2 to +0.9 eV for Co (at most 0.3%), and no other element was tested. A distance between such a line and another element's has that error too, and shifts between like compounds should be surer. On the molecules by which we chose the PAW files, r²SCAN's shifts differed on average from those of all-electron PySCF, whose whole core relaxes, by 0.03 eV for O (2%; 8 molecules; 0.05 eV in the final-state part alone), 0.05 eV for C (1%; 10 molecules; 0.03 eV in the final-state part alone), 0.03 eV for F (3%; 8 molecules; 0.01 eV in the final-state part alone), 0.08 eV for Ni (8%; 3 molecules; 0.23 eV in the final-state part alone) and 0.18 eV for Si (7%; 6 molecules; 0.11 eV in the final-state part alone). In tests on Al, Cu or Ru, a line moved by 0.02 eV on average and 0.07 at most with the holes twice as far apart, at the same coverage (6 holes, in PBEsol); by 0.01 eV on average and 0.02 at most with a finer k-mesh (6 holes, in PBEsol); by 0.04 eV on average and 0.14 at most with a cutoff of 600 eV and exact projectors (6 holes, in r²SCAN). At the top of a tall species the holes' distance moved one by 0.11 eV. No thicker slab of a metal was tested. No shift of a surface species from a free molecule was checked against measurements, and such a one also has the error of the face's vacuum level. The lines are for this coverage, and include the field of the species in the other cells. In three PBEsol tests outside metals, a quarter of the coverage moved a line by 0.14 to 0.37 eV, or 14 to 27% of the species' change to the vacuum level. A line also depends on its structure: bonds 0.02 Å shorter moved one molecule's Hf 4f by 0.22 eV.", "substrate": {"about": "Its own lines are of a hole in a supercell of 96 atoms of the bulk crystal, at the slab's calculated lattice. The scales' crystals have lattices of their own, so even a pure metal's line can differ a little from the one that sets its scale.", "binding_energy_eV": {"Ni 2p3/2": {"r²SCAN": 853.74, "RPBE": 853.68, "PBEsol": 853.66}, "Si 2p3/2": {"r²SCAN": 99.57, "RPBE": 99.68, "PBEsol": 99.77}}, "clean_face's_work_function_eV": {"r²SCAN": 4.72, "RPBE": 4.54, "PBEsol": 4.73}, "work_function_with_the_species_in_r²SCAN_eV": 4.99}, "lines": [{"line": "O 1s", "atom": "O1", "which_is": "O in Hhfac, bonded to H and C, and to Si of the surface", "atoms_like_it_with_itself": 1, "bond_lengths_ang": {"H": [1.04], "C": [1.49], "surface Si": [1.83]}, "hydrogen_bonds": ["donated to O, 1.50 Å from the H"], "height_over_the_clean_face's_outermost_heavy_atom_ang": 1.5, "binding_energy_eV": {"r²SCAN": 533.73, "RPBE": 533.62, "PBEsol": 533.72}, "shifts": [{"from": "free Hhfac's O bonded to H and C", "eV": {"r²SCAN": -1.99, "RPBE": -2.06, "PBEsol": -1.94}, "initial-state_part_in_r²SCAN_eV": 0.72, "final-state_part_in_r²SCAN_eV": -2.71}], "in_r²SCAN": {"bader_charge_without_and_with_the_hole_e": [-1.33, -0.84], "species'_gain_of_bader_electrons_with_the_hole": 0.51, "correction_for_the_hole's_images_already_included_eV": -0.01}}, {"line": "C 1s", "atom": "C2", "which_is": "C in Hhfac, bonded to O and 2 C, and to Si of the surface", "atoms_like_it_with_itself": 1, "bond_lengths_ang": {"O": [1.49], "C": [1.5, 1.53], "surface Si": [2.08]}, "height_over_the_clean_face's_outermost_heavy_atom_ang": 1.7, "binding_energy_eV": {"r²SCAN": 286.53, "RPBE": 286.44, "PBEsol": 286.58}, "shifts": [{"from": "free Hhfac's C bonded to O and 2 C (the one at 294.33 eV in r²SCAN, 1.31, 1.36 and 1.52 Å from its heavy neighbours)", "eV": {"r²SCAN": -3.08, "RPBE": -3.03, "PBEsol": -2.96}, "initial-state_part_in_r²SCAN_eV": -0.37, "final-state_part_in_r²SCAN_eV": -2.71}], "in_r²SCAN": {"bader_charge_without_and_with_the_hole_e": [-0.03, -0.7], "species'_gain_of_bader_electrons_with_the_hole": 0.64, "correction_for_the_hole's_images_already_included_eV": -0.01}}, {"line": "F 1s", "atom": "F3", "which_is": "F in Hhfac, bonded to C", "atoms_like_it_with_itself": 6, "bond_lengths_ang": {"C": [1.34]}, "height_over_the_clean_face's_outermost_heavy_atom_ang": 3.2, "binding_energy_eV": {"r²SCAN": 687.8, "RPBE": 687.72, "PBEsol": 687.74}, "shifts": [{"from": "free Hhfac's F bonded to C (the mean of 6 such atoms, at 694.49 eV in r²SCAN, which lie from 694.41 to 694.63)", "eV": {"r²SCAN": -1.97, "RPBE": -2.0, "PBEsol": -1.97}, "initial-state_part_in_r²SCAN_eV": -0.23, "final-state_part_in_r²SCAN_eV": -1.74}], "in_r²SCAN": {"bader_charge_without_and_with_the_hole_e": [-0.67, 0.05], "species'_gain_of_bader_electrons_with_the_hole": 0.45, "range_of_the_like_atoms'_initial-state_shifts_from_this_one_eV": [-0.21, 0.18], "correction_for_the_hole's_images_already_included_eV": -0.14}}, {"line": "O 1s", "atom": "O4", "which_is": "O in Hhfac, bonded to C, and to Si of the surface", "atoms_like_it_with_itself": 1, "bond_lengths_ang": {"C": [1.43], "surface Si": [1.77]}, "hydrogen_bonds": ["accepted from O, 1.50 Å from the H"], "height_over_the_clean_face's_outermost_heavy_atom_ang": 1.7, "binding_energy_eV": {"r²SCAN": 532.34, "RPBE": 532.27, "PBEsol": 532.42}, "shifts": [{"from": "free Hhfac's O bonded to C", "eV": {"RPBE": -1.89, "PBEsol": -1.79}, "initial-state_part_in_r²SCAN_eV": 0.53, "final-state_part_in_r²SCAN_eV": -2.38}], "in_r²SCAN": {"bader_charge_without_and_with_the_hole_e": [-1.32, -0.81], "species'_gain_of_bader_electrons_with_the_hole": 0.54, "correction_for_the_hole's_images_already_included_eV": -0.01}}, {"line": "C 1s", "atom": "C5", "which_is": "C in Hhfac, bonded to H and 2 C, and to Ni of the surface", "atoms_like_it_with_itself": 1, "bond_lengths_ang": {"H": [1.09], "C": [1.41, 1.5], "surface Ni": [2.09]}, "height_over_the_clean_face's_outermost_heavy_atom_ang": 1.9, "binding_energy_eV": {"r²SCAN": 284.68, "RPBE": 284.67, "PBEsol": 284.8}, "shifts": [{"from": "free Hhfac's C bonded to H and 2 C", "eV": {"r²SCAN": -2.39, "RPBE": -2.37, "PBEsol": -2.28}, "initial-state_part_in_r²SCAN_eV": 0.62, "final-state_part_in_r²SCAN_eV": -3.01}], "in_r²SCAN": {"bader_charge_without_and_with_the_hole_e": [-0.03, -1.16], "species'_gain_of_bader_electrons_with_the_hole": 0.82, "correction_for_the_hole's_images_already_included_eV": -0.01}}, {"line": "C 1s", "atom": "C6", "which_is": "C in Hhfac, bonded to 2 C and O, and to Ni of the surface", "atoms_like_it_with_itself": 1, "bond_lengths_ang": {"C": [1.41, 1.51], "O": [1.43], "surface Ni": [2.01]}, "height_over_the_clean_face's_outermost_heavy_atom_ang": 2.0, "binding_energy_eV": {"r²SCAN": 286.2, "RPBE": 286.13, "PBEsol": 286.28}, "shifts": [{"from": "free Hhfac's C bonded to O and 2 C (the one at 294.47 eV in r²SCAN, 1.23, 1.43 and 1.54 Å from its heavy neighbours)", "eV": {"r²SCAN": -3.55, "RPBE": -3.44, "PBEsol": -3.35}, "initial-state_part_in_r²SCAN_eV": -0.46, "final-state_part_in_r²SCAN_eV": -3.09}], "in_r²SCAN": {"bader_charge_without_and_with_the_hole_e": [0.35, -0.61], "species'_gain_of_bader_electrons_with_the_hole": 0.8, "correction_for_the_hole's_images_already_included_eV": -0.01}}, {"line": "C 1s", "atom": "C7", "which_is": "C in Hhfac, bonded to 3 F and C", "atoms_like_it_with_itself": 2, "bond_lengths_ang": {"F": [1.34, 1.34, 1.35], "C": [1.51]}, "height_over_the_clean_face's_outermost_heavy_atom_ang": 3.0, "binding_energy_eV": {"r²SCAN": 291.87, "RPBE": 291.59, "PBEsol": 291.64}, "shifts": [{"from": "free Hhfac's C bonded to 3 F and C (the one at 298.76 eV in r²SCAN, 1.32, 1.34, 1.35 and 1.54 Å from its heavy neighbours)", "eV": {"r²SCAN": -2.17, "RPBE": -2.2, "PBEsol": -2.18}, "initial-state_part_in_r²SCAN_eV": -0.08, "final-state_part_in_r²SCAN_eV": -2.09}], "in_r²SCAN": {"bader_charge_without_and_with_the_hole_e": [1.88, 0.83], "species'_gain_of_bader_electrons_with_the_hole": 0.62, "range_of_the_like_atoms'_initial-state_shifts_from_this_one_eV": [0.0, 0.08], "correction_for_the_hole's_images_already_included_eV": -0.07}}, {"line": "Ni 2p3/2", "atom": "Ni8", "which_is": "surface Ni bonded to 4 Si, and to 2 C of the species", "atoms_like_it_with_itself": 1, "bond_lengths_ang": {"Si": [2.29, 2.3, 2.37, 2.37], "species C": [2.01, 2.09]}, "height_over_the_clean_face's_outermost_heavy_atom_ang": 0.2, "binding_energy_eV": {"r²SCAN": 853.52, "RPBE": 853.45, "PBEsol": 853.44}, "shifts": [{"from": "the substrate's own line", "eV": {"r²SCAN": -0.22, "RPBE": -0.22, "PBEsol": -0.22}, "initial-state_part_in_r²SCAN_eV": -0.3, "final-state_part_in_r²SCAN_eV": 0.08}], "in_r²SCAN": {"bader_charge_without_and_with_the_hole_e": [-0.28, 0.03], "correction_for_the_hole's_images_already_included_eV": 0.0}}, {"line": "Si 2p3/2", "atom": "Si9", "which_is": "surface Si bonded to 4 Ni and Si, and to C of the species", "atoms_like_it_with_itself": 1, "bond_lengths_ang": {"Ni": [2.32, 2.34, 2.42, 2.49], "Si": [2.45], "species C": [2.08]}, "height_over_the_clean_face's_outermost_heavy_atom_ang": 0.1, "binding_energy_eV": {"r²SCAN": 99.52, "RPBE": 99.6, "PBEsol": 99.72}, "shifts": [{"from": "the substrate's own line", "eV": {"r²SCAN": -0.05, "RPBE": -0.08, "PBEsol": -0.05}, "initial-state_part_in_r²SCAN_eV": -0.08, "final-state_part_in_r²SCAN_eV": 0.03}], "in_r²SCAN": {"bader_charge_without_and_with_the_hole_e": [0.7, -0.18], "correction_for_the_hole's_images_already_included_eV": 0.0}}, {"line": "Si 2p3/2", "atom": "Si10", "which_is": "surface Si bonded to 4 Ni and Si, and to O of the species", "atoms_like_it_with_itself": 2, "bond_lengths_ang": {"Ni": [2.23, 2.28, 2.38, 2.41], "Si": [2.48], "species O": [1.83]}, "height_over_the_clean_face's_outermost_heavy_atom_ang": -0.1, "binding_energy_eV": {"r²SCAN": 100.04, "RPBE": 100.09, "PBEsol": 100.18}, "shifts": [{"from": "the substrate's own line", "eV": {"r²SCAN": 0.47, "RPBE": 0.41, "PBEsol": 0.42}, "initial-state_part_in_r²SCAN_eV": 0.35, "final-state_part_in_r²SCAN_eV": 0.12}], "in_r²SCAN": {"bader_charge_without_and_with_the_hole_e": [0.83, 0.13], "range_of_the_like_atoms'_initial-state_shifts_from_this_one_eV": [0.0, 0.09], "correction_for_the_hole's_images_already_included_eV": 0.0}}], "agreement_of_the_functionals": {"shifts_whose_sign_they_agree_on": 9, "shifts_whose_sign_they_disagree_on": 0, "other_shifts_within_0.1_eV_of_zero_in_one_or_more": 1, "their_mean_span": "0.08 eV, or 5% of the shifts' mean size"}, "clean_face's_top_atoms'_binding_energies_in_r²SCAN_eV": ["Si bonded to 4 Ni and Si, 0.0 Å deep: 98.99", "Ni bonded to 4 Si, 0.0 Å deep: 852.90", "Si bonded to 5 Ni, 0.0 Å deep: 99.49", "Ni bonded to 5 Si, 0.1 Å deep: 852.82", "Ni bonded to 6 Si, 1.4 Å deep: 853.49", "Si bonded to 6 Ni and Si, 1.7 Å deep: 99.35", "Ni bonded to 6 Si, 2.0 Å deep: 853.55"], "structure": {"about": "In Å, with z along the outward normal. The atoms with lines are numbered, and the rest of the species and the slab's nearest atoms follow.", "cell_ang": [[10.179, 0.0, 0.0], [0.0, 11.095, 0.0], [0.0, 0.0, 21.0]], "atoms": ["O1 0.00 0.00 0.00", "C2 -0.88 1.19 0.17", "F3 1.42 4.41 1.72", "O4 2.16 1.23 0.21", "C5 -0.01 2.39 0.40", "C6 1.39 2.40 0.49", "C7 2.07 3.25 1.54", "Ni8 0.91 3.25 -1.27", "Si9 -2.19 1.64 -1.38", "Si10 -0.01 -0.95 -1.56", "C -1.67 0.85 1.43", "F -2.51 1.85 1.73", "F -0.89 0.64 2.50", "F -2.40 -0.26 1.25", "F 2.08 2.60 2.72", "F 3.35 3.53 1.23", "H -0.52 3.18 0.94", "H 0.97 0.31 0.21", "Si 2.56 1.66 -1.46", "Ni -1.63 -2.49 -1.52", "Ni -1.46 0.09 -2.98", "Si 1.88 4.14 -3.13", "Ni -4.02 3.06 -1.50", "Si -0.47 2.35 -2.97", "Si 0.20 5.49 -1.55", "Ni 0.95 -3.13 -1.63", "Ni 1.07 0.67 -2.99", "Ni -1.54 3.95 -1.65", "Si 1.99 -1.53 -2.92", "Ni -3.97 0.65 -2.80", "Ni 3.52 3.82 -1.65", "Si -0.62 -3.42 -3.23", "Si 0.14 -0.47 -4.74", "Si -3.15 4.14 -3.21", "Si -2.41 1.22 -4.72", "Si -3.08 -1.54 -2.96", "Ni 1.02 2.72 -4.76", "Ni 3.62 0.07 -2.86"]}, "run_times": ["the ground state of a slab in VASP, in PBEsol and then RPBE and then r²SCAN (95 atoms): 1,591 s on 16 vCPUs (AMD EPYC).", "a core hole of a slab in VASP, in PBEsol and then RPBE and then r²SCAN, 10 runs (95 atoms): 1,192 to 2,856 s each on 16 vCPUs (AMD EPYC, Intel Xeon)."]}